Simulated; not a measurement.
{"formula": "K2CdHfS4", "space_group": "P2/m", "property": "relaxed structure and formation energy", "method": {"name": "r²SCAN", "program": "dft", "known_error": "On compounds other than oxides and halides in our tests, it missed measured formation enthalpies by 0.06 eV per atom and volumes by 1.6% on average. Its competing phases and elements may have used any of our builds. Put on one zero, their energies agreed within 0.13 meV per atom in nine of ten, but about one magnetic run in fifty ended in another state."}, "notes": ["A learned potential took the relaxation's first steps, and DFT finished it. No distortion of lower symmetry was looked for, except any that an order of spins or orbitals brings, so the crystal may be unstable against one.", "The values with spin–orbit coupling rest on a further run, with no atom moved. All the others leave it out.", "The hull is built from a list of measured and predicted phases of these elements, in the same method. Most of those were relaxed by a learned potential and then loosely by DFT, which in a few left the potential's cell as it was.", "In our tests the cohesive energies of 22 transition metals missed by 0.4 eV per atom on average, and a compound carries its elements' errors in proportion.", "A label such as K1 counts that element's sites, in the structure's order.", "The formation energy is relative to bcc K, hcp Cd, hcp Hf and orthorhombic S₈.", "Our list of phases has no other structure of this formula, so none was compared.", "The gap in r²SCAN is typically 20 to 30% too narrow, by our tests."], "values": {"formation_energy_eV_per_atom": -1.473, "energy_above_hull_meV_per_atom": 21, "cohesive_energy_eV_per_atom": 4.09, "band_gap_eV": 1.38, "gap_is_direct": false, "least_direct_gap_eV": 1.5, "density_g_per_cm3": 4.32, "volume_Å3_per_atom": 23.88, "magnetic_order": "none", "formation_energy_with_spin_orbit_eV_per_atom": -1.471, "band_gap_with_spin_orbit_eV": 1.37, "least_direct_gap_with_spin_orbit_eV": 1.5, "dimensions_of_bonding": 3, "is_polar": false, "nearest_neighbours_Å": {"Hf–S": 2.57, "Cd–S": 2.68, "K–S": 3.05}, "neighbours": {"K1": "6 S (4 at 3.17 and 2 at 3.32 Å) [KS₆ octahedron, angles 75 to 105°]", "K2": "6 S (2 at 3.05 and 4 at 3.12 Å)", "Cd": "6 S (4 at 2.68 and 2 at 2.86 Å) [CdS₆ octahedron, angles 81 to 99°]", "Hf": "6 S (2 at 2.57 and 4 at 2.59 Å) [HfS₆ octahedron, angles 84 to 96°]", "S1": "1 Hf at 2.57 Å, 2 Cd at 2.68 Å and 3 K (2 at 3.12 and 1 at 3.32 Å)", "S2": "2 Hf at 2.59 Å (96° apart), 1 Cd at 2.86 Å and 3 K (1 at 3.05 and 2 at 3.17 Å)"}, "shortest_distances_of_other_pairs_Å": {"K–K": 3.84, "Cd–Cd": 3.84, "Hf–Hf": 3.84, "Cd–Hf": 3.94}, "lowest_mixture_of_other_formulas": [{"formula": "K2HfS3", "space_group": "P6_3/mcm", "share_of_atoms": 0.75, "formation_energy_eV_per_atom": -1.723, "structure_is_by_analogy": true}, {"formula": "CdS", "space_group": "P6_3mc", "share_of_atoms": 0.25, "formation_energy_eV_per_atom": -0.81, "structure_is_from": "the Materials Project"}], "energy_above_that_mixture_meV_per_atom": 21}, "structure": {"cell": {"a": 6.882, "b": 3.843, "c": 7.6, "beta": 108.13}, "sites": [["K", "1a", 0, 0, 0], ["K", "1e", 0.5, 0.5, 0], ["Cd", "1f", 0, 0.5, 0.5], ["Hf", "1g", 0.5, 0, 0.5], ["S", "2m", 0.2484, 0, 0.6895], ["S", "2n", 0.2901, 0.5, 0.2996]], "relaxed_in": "r²SCAN", "before_relaxation": {"source": "a calculated one from the Alexandria database", "space_group": "P2/m", "cell": {"a": 6.965, "b": 3.859, "c": 7.648, "beta": 108.52}, "sites": [["K", "1a", 0, 0, 0], ["K", "1e", 0.5, 0.5, 0], ["Cd", "1f", 0, 0.5, 0.5], ["Hf", "1g", 0.5, 0, 0.5], ["S", "2m", 0.2494, 0, 0.6872], ["S", "2n", 0.293, 0.5, 0.2992]]}}, "notes_on_the_results": {"notes": ["Through its 6 S, Cd shares edges with 2 Cd and 4 Hf. Through its 6 S, Hf shares edges with 4 Cd and 2 Hf. That count leaves out K.", "No moments survive from a start with parallel spins.", "The band gap is indirect, from the zone-boundary point k = (0.5, 0, 0) to Γ. The least direct gap lies at the zone-boundary point k = (0.5, 0, −0.5). Here k is in the reciprocal axes of the conventional cell."]}, "run_times": {"relaxation_and_ground_state": ["The learned potential PET-MAD, first guess at the structure, which DFT may not use (8 atoms): 9 s on 4 vCPUs (AMD EPYC).", "r²SCAN single point, 3 runs (8 atoms): from 9 s (32 k-points) to 22 s (200 k-points) on 4 vCPUs (Intel Xeon), summing to 48 s.", "r²SCAN relaxation (8 atoms, 50 k-points, 5 steps): 21 s on 4 vCPUs (Intel Xeon).", "r²SCAN single point with band energies, 2 runs (8 atoms, 50 k-points): 17 s (bands at 35 k-points) and 28 s (bands at 116 k-points) on 4 vCPUs (Intel Xeon).", "r²SCAN+SOC single point with band energies (8 atoms, 32 k-points, bands at 14 k-points): 10 s on 16 vCPUs (Intel Xeon).", "Together these used 11 vCPU-minutes."]}}